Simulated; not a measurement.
{"material": "amorphous TiO₂ on monolayer MoTe₂", "family": "amorphous insulators on monolayer channels", "design": {"channel": "MoTe2", "host": "Ti", "guest": null, "share": 0.4, "nitrogen": 0}, "what": "one periodic stack of amorphous TiO₂ and monolayer MoTe₂, with two interfaces", "formula": "Mo12Ti47H8O98Te24", "method": "A stack is periodic, with one perfect trigonal prismatic sheet of 12 formula units between the two faces of a film of the insulator. The film was melted and quenched alone by the learned potential PET-MAD, with every mass set to 25 u, and four hydrogens on each face, which extra anions balance (two H₂O in an oxide). Restraints kept it within 21 Å, the anions apart, and each hydrogen on an anion near its face. That potential, with D3's dispersion, laid the sheet on the film and set the stack's height. Then r²SCAN+rVV10 relaxed its atoms for up to about eight steps at Γ, and r²SCAN at one other k-point lined up the sheet and the film's middle by the potentials at their atoms. The insulator's edges are medians over 6 cells of the glass alone, which PET-MAD quenched and r²SCAN relaxed. They are from PBE0 with 1/ε∞ of exact exchange, in one snapshot of PET-MAD's zero-point and 300 K vibrations. The sheet is cut from the 2H crystal, as r²SCAN+rVV10 relaxes that. Its edges are the free sheet's in HSE06, each moved as spin–orbit coupling moves r²SCAN's. The code is our DFT code, but for the crystal, the spin–orbit shifts and the glass's ε∞, which are VASP's.", "check_against_measurements": {"summary": "This method failed its check, against 20 barriers for holes by photoemission on MoS₂ and WS₂ of one or more layers. A change of insulator was 1.31 eV off (root mean square), where 0.5 was allowed and predicting no change gives 1.28. The values were 1.0 eV off, and the worst, one each of TiO₂ and ZnO, 2.5 eV. Three changes of channel on silica were 0.95 eV off, against 0.57. Six conduction edges by internal photoemission were from 0.4 eV too low to 1.4 eV too high. These figures are from before hydrogen was tethered to the anions in the melt. The channel's gap, which the barrier for electrons subtracts, is unchecked, as are the density, the permittivity and the bonds.", "properties": {}}, "caveats": ["The barriers rest on the dipoles of the film's faces, which the potential and the assumed amount of hydrogen set, and the standard errors leave that out. The potential feels no long-range field, and nothing keeps a film unpolarised. So a stack's barriers are for the film's middle, between faces whose own can differ by 2 eV. An insulator that is grown on a sheet may meet it quite differently, and its screening of the sheet's gap isn't included.", "A stack has a gap if r²SCAN gives it over 0.3 eV at its one k-point. The others are averaged in, and the mean is unsound if they are the majority.", "By our own rule, a cell is partly crystallised if its cations' strongest Bragg peak is over half a perfect crystal's. Glassy ones have 0.15 to 0.4 of it, and some lie between.", "The hybrid's gaps of these glasses can miss those of real films by about 2 eV either way. Silica's is 9.9 eV against a measured 8.9 (Afanas'ev and Stesmans, 2000).", "The quick quench leaves defects in some films, such as molecules of water, or silicon with under four anions."], "this_stack": {"electron_barrier_ev": -0.238, "hole_barrier_ev": 3.525, "r2scan_gap_at_one_k_point_ev": 0.55}, "mean_of_all_stacks": {"electron_barrier_ev": -0.216, "hole_barrier_ev": 3.503, "percent_with_a_gap": 81.25}, "partly_crystallised": false, "strongest_bragg_peak_of_the_cations": 0.227, "closest_pair_across_without_hydrogen": {"atoms": "Te–O", "angstrom": 3.11}, "hydrogens_on_no_anion": 0, "quench_ps": 14.7, "structure_from_learned_potential": {"lattice_angstrom": [[12.271, 0.0, 0.0], [-6.135, 10.627, 0.0], [0.0, 0.0, 23.493]], "sites_fractional": [["Mo", 0.1935, 0.6743, 0.0873], ["Te", 0.8593, 0.3399, 0.0124], ["Te", 0.8601, 0.3396, 0.1654], ["Mo", 0.359, 0.0066, 0.0875], ["Te", 0.0255, 0.6723, 0.0115], ["Te", 0.0284, 0.6737, 0.1651], ["Mo", 0.1922, 0.1734, 0.0884], ["Te", 0.8593, 0.8399, 0.0121], ["Te", 0.86, 0.8407, 0.1656], ["Mo", 0.3612, 0.5077, 0.0879], ["Te", 0.0257, 0.1732, 0.0115], ["Te", 0.0262, 0.174, 0.1648], ["Mo", 0.5255, 0.84, 0.0874], ["Te", 0.194, 0.5065, 0.0114], ["Te", 0.1949, 0.5084, 0.1628], ["Mo", 0.5259, 0.3401, 0.089], ["Te", 0.1902, 0.005, 0.0121], ["Te", 0.1928, 0.0064, 0.1644], ["Mo", 0.6928, 0.6752, 0.0894], ["Te", 0.3591, 0.3392, 0.0122], ["Te", 0.3593, 0.3408, 0.1648], ["Mo", 0.8598, 0.0069, 0.0885], ["Te", 0.5272, 0.6733, 0.0113], ["Te", 0.525, 0.6745, 0.165], ["Mo", 0.6934, 0.1738, 0.0886], ["Te", 0.3592, 0.8405, 0.0104], ["Te", 0.3594, 0.8408, 0.1638], ["Mo", 0.8614, 0.5067, 0.0894], ["Te", 0.5272, 0.1746, 0.0117], ["Te", 0.5254, 0.1725, 0.1644], ["Mo", 0.0254, 0.8389, 0.0887], ["Te", 0.6948, 0.5083, 0.0146], ["Te", 0.6932, 0.5075, 0.1655], ["Mo", 0.0261, 0.3401, 0.088], ["Te", 0.6935, 0.0078, 0.0116], ["Te", 0.6919, 0.0058, 0.1643], ["O", 0.0395, 0.9308, 0.4676], ["O", 0.8338, 0.8506, 0.5516], ["O", 0.5117, 0.9132, 0.3491], ["Ti", 0.9526, 0.5486, 0.5568], ["Ti", 0.0696, 0.3709, 0.4766], ["O", 0.9165, 0.859, 0.7852], ["Ti", 0.7006, 0.4725, 0.8641], ["O", 0.4985, 0.7097, 0.4229], ["O", 0.8318, 0.5437, 0.4011], ["O", 0.6072, 0.2388, 0.7114], ["Ti", 0.1339, 0.8722, 0.5043], ["O", 0.9397, 0.6618, 0.6247], ["O", 0.2449, 0.1482, 0.4283], ["Ti", 0.7851, 0.0825, 0.4601], ["O", 0.2928, 0.0014, 0.5052], ["Ti", 0.5033, 0.7719, 0.4973], ["O", 0.8221, 0.3842, 0.5768], ["Ti", 0.2256, 0.671, 0.5984], ["O", 0.2898, 0.4847, 0.8297], ["O", 0.4191, 0.0578, 0.3965], ["O", 0.9144, 0.2839, 0.4377], ["Ti", 0.7673, 0.1012, 0.7196], ["Ti", 0.4159, 0.7348, 0.3441], ["Ti", 0.3865, 0.5324, 0.7636], ["Ti", 0.0765, 0.81, 0.6527], ["O", 0.0694, 0.5394, 0.6041], ["Ti", 0.0551, 0.8239, 0.8022], ["O", 0.0953, 0.8985, 0.5808], ["Ti", 0.6245, 0.7038, 0.3798], ["O", 0.14, 0.5731, 0.7346], ["Ti", 0.2057, 0.1519, 0.827], ["Ti", 0.9952, 0.4279, 0.7337], ["O", 0.6918, 0.1014, 0.4054], ["Ti", 0.2009, 0.3554, 0.588], ["O", 0.3488, 0.0961, 0.7297], ["Ti", 0.1489, 0.607, 0.3211], ["O", 0.5445, 0.411, 0.9005], ["O", 0.0256, 0.5321, 0.383], ["Ti", 0.3982, 0.1711, 0.4435], ["Ti", 0.4288, 0.0994, 0.5621], ["O", 0.9122, 0.0405, 0.446], ["O", 0.7245, 0.354, 0.4634], ["O", 0.8171, 0.2536, 0.758], ["O", 0.5816, 0.8243, 0.5872], ["Ti", 0.13, 0.3707, 0.8501], ["O", 0.5898, 0.2355, 0.5886], ["O", 0.9733, 0.4844, 0.4907], ["O", 0.7589, 0.1862, 0.6501], ["O", 0.4587, 0.9809, 0.5927], ["O", 0.7267, 0.6193, 0.7225], ["O", 0.4913, 0.3775, 0.7105], ["O", 0.3842, 0.7303, 0.643], ["Ti", 0.7501, 0.6762, 0.5321], ["O", 0.6461, 0.9341, 0.482], ["O", 0.939, 0.4835, 0.7977], ["Ti", 0.5433, 0.8667, 0.7679], ["O", 0.8368, 0.8638, 0.6761], ["O", 0.4296, 0.2572, 0.5176], ["O", 0.028, 0.4117, 0.8907], ["O", 0.448, 0.931, 0.7109], ["O", 0.2642, 0.3972, 0.7216], ["O", 0.2635, 0.6711, 0.3854], ["O", 0.5386, 0.1209, 0.4922], ["Ti", 0.4536, 0.4178, 0.5309], ["O", 0.1561, 0.984, 0.8328], ["O", 0.1967, 0.5332, 0.4721], ["O", 0.6517, 0.3592, 0.8053], ["O", 0.3963, 0.687, 0.7591], ["O", 0.7424, 0.737, 0.457], ["O", 0.1166, 0.2694, 0.445], ["Ti", 0.3758, 0.9794, 0.7653], ["O", 0.6454, 0.9322, 0.6882], ["O", 0.0457, 0.3135, 0.554], ["O", 0.0885, 0.9689, 0.6797], ["O", 0.3446, 0.7189, 0.5348], ["O", 0.7493, 0.6354, 0.8468], ["Ti", 0.5034, 0.8957, 0.6409], ["O", 0.3051, 0.6789, 0.2839], ["O", 0.2788, 0.5205, 0.6068], ["O", 0.7017, 0.4705, 0.6435], ["O", 0.1782, 0.6388, 0.8501], ["O", 0.1617, 0.221, 0.6422], ["Ti", 0.6946, 0.69, 0.7881], ["O", 0.0572, 0.447, 0.2876], ["Ti", 0.2354, 0.6965, 0.4671], ["O", 0.0559, 0.3334, 0.7789], ["O", 0.6499, 0.813, 0.7928], ["O", 0.2051, 0.7855, 0.6448], ["O", 0.4187, 0.8658, 0.8138], ["O", 0.3371, 0.1594, 0.9017], ["Ti", 0.7038, 0.3158, 0.653], ["Ti", 0.8531, 0.5882, 0.6903], ["Ti", 0.4637, 0.6356, 0.6086], ["O", 0.6676, 0.6698, 0.605], ["Ti", 0.9948, 0.543, 0.8648], ["Ti", 0.7551, 0.8628, 0.6114], ["O", 0.4935, 0.6221, 0.5281], ["O", 0.3194, 0.1112, 0.612], ["O", 0.8626, 0.0582, 0.6072], ["Ti", 0.5809, 0.5136, 0.6698], ["Ti", 0.9568, 0.9657, 0.7264], ["O", 0.4932, 0.1208, 0.8097], ["O", 0.6194, 0.5059, 0.4974], ["Ti", 0.1026, 0.1185, 0.4667], ["O", 0.7638, 0.8585, 0.367], ["O", 0.0096, 0.3128, 0.6698], ["O", 0.8712, 0.6384, 0.5251], ["O", 0.5263, 0.6899, 0.3179], ["O", 0.5338, 0.5594, 0.7948], ["O", 0.786, 0.1704, 0.5294], ["O", 0.9041, 0.086, 0.728], ["Ti", 0.2551, 0.7044, 0.787], ["O", 0.4979, 0.6067, 0.684], ["O", 0.8035, 0.3153, 0.3458], ["Ti", 0.8856, 0.4214, 0.4214], ["O", 0.945, 0.8001, 0.3758], ["O", 0.1157, 0.135, 0.759], ["O", 0.1282, 0.127, 0.5421], ["Ti", 0.6978, 0.259, 0.5259], ["O", 0.4051, 0.8462, 0.4548], ["Ti", 0.8919, 0.2099, 0.6025], ["O", 0.4601, 0.4471, 0.6049], ["Ti", 0.8749, 0.8694, 0.4222], ["Ti", 0.4697, 0.2474, 0.7582], ["O", 0.1243, 0.7657, 0.4373], ["Ti", 0.9968, 0.6885, 0.3811], ["O", 0.7342, 0.2218, 0.8752], ["O", 0.3628, 0.2698, 0.8056], ["Ti", 0.6557, 0.4638, 0.4255], ["Ti", 0.1609, 0.072, 0.6105], ["O", 0.0791, 0.7062, 0.3129], ["O", 0.5147, 0.3163, 0.4094], ["O", 0.8347, 0.4849, 0.901], ["O", 0.1383, 0.2303, 0.8701], ["O", 0.6248, 0.5568, 0.376], ["O", 0.2878, 0.375, 0.5243], ["O", 0.0122, 0.7126, 0.8548], ["O", 0.8672, 0.4452, 0.6921], ["Ti", 0.5149, 0.0055, 0.427], ["O", 0.6543, 0.0424, 0.7819], ["Ti", 0.6769, 0.212, 0.8038], ["O", 0.9903, 0.7279, 0.7252], ["O", 0.2121, 0.8335, 0.7725], ["O", 0.1425, 0.7179, 0.5348], ["Ti", 0.112, 0.2643, 0.7161], ["H", 0.1005, 0.4127, 0.2666], ["H", 0.7625, 0.2274, 0.3601], ["H", 0.8745, 0.3314, 0.3215], ["H", 0.5968, 0.9525, 0.3349], ["H", 0.4104, 0.2448, 0.9007], ["H", 0.8234, 0.2706, 0.8837], ["H", 0.4935, 0.4331, 0.8769], ["H", 0.3696, 0.1085, 0.8858]]}, "structure_after_r2scan": {"lattice_angstrom": [[12.271, 0.0, 0.0], [-6.135, 10.627, 0.0], [0.0, 0.0, 23.493]], "sites_fractional": [["Mo", 0.2057, 0.6489, 0.09], ["Te", 0.8703, 0.3108, 0.0145], ["Te", 0.87, 0.3102, 0.1677], ["Mo", 0.374, 0.9803, 0.0902], ["Te", 0.0383, 0.6442, 0.013], ["Te", 0.0399, 0.6448, 0.168], ["Mo", 0.2028, 0.1473, 0.0922], ["Te", 0.8708, 0.8117, 0.0143], ["Te", 0.8728, 0.8128, 0.169], ["Mo", 0.377, 0.4809, 0.0923], ["Te", 0.0379, 0.1442, 0.0138], ["Te", 0.0372, 0.1455, 0.1692], ["Mo", 0.5361, 0.8091, 0.0905], ["Te", 0.2073, 0.478, 0.0159], ["Te", 0.2055, 0.4792, 0.1649], ["Mo", 0.535, 0.3089, 0.0926], ["Te", 0.2022, 0.9779, 0.0162], ["Te", 0.2043, 0.9773, 0.1667], ["Mo", 0.7046, 0.6498, 0.0923], ["Te", 0.3704, 0.313, 0.0167], ["Te", 0.371, 0.312, 0.1695], ["Mo", 0.8747, 0.9792, 0.0916], ["Te", 0.5391, 0.6451, 0.0136], ["Te", 0.539, 0.6477, 0.1696], ["Mo", 0.7025, 0.1467, 0.0909], ["Te", 0.3726, 0.8134, 0.0129], ["Te", 0.3727, 0.8147, 0.1664], ["Mo", 0.8755, 0.4791, 0.0913], ["Te", 0.5378, 0.1476, 0.0135], ["Te", 0.537, 0.1439, 0.1688], ["Mo", 0.0348, 0.8074, 0.0911], ["Te", 0.7042, 0.4796, 0.0185], ["Te", 0.7061, 0.4797, 0.1674], ["Mo", 0.035, 0.3076, 0.0908], ["Te", 0.7055, 0.9789, 0.0154], ["Te", 0.7038, 0.9781, 0.1665], ["O", 0.0375, 0.9377, 0.4662], ["O", 0.834, 0.859, 0.5506], ["O", 0.5058, 0.9207, 0.3474], ["Ti", 0.9501, 0.5552, 0.5554], ["Ti", 0.0663, 0.377, 0.4763], ["O", 0.9084, 0.8608, 0.7837], ["Ti", 0.6995, 0.4764, 0.8661], ["O", 0.4971, 0.718, 0.4229], ["O", 0.8291, 0.5482, 0.3994], ["O", 0.6026, 0.2476, 0.7099], ["Ti", 0.13, 0.8781, 0.5036], ["O", 0.9348, 0.6679, 0.6241], ["O", 0.2436, 0.1557, 0.4279], ["Ti", 0.7846, 0.0921, 0.459], ["O", 0.2891, 0.0074, 0.504], ["Ti", 0.5032, 0.7818, 0.4968], ["O", 0.8178, 0.391, 0.5756], ["Ti", 0.2228, 0.6786, 0.5978], ["O", 0.2886, 0.492, 0.8273], ["O", 0.4165, 0.0659, 0.3949], ["O", 0.9095, 0.2871, 0.4388], ["Ti", 0.7641, 0.1098, 0.7196], ["Ti", 0.4117, 0.7423, 0.3433], ["Ti", 0.386, 0.5399, 0.7622], ["Ti", 0.0717, 0.8161, 0.652], ["O", 0.0659, 0.5455, 0.6028], ["Ti", 0.0515, 0.8283, 0.8013], ["O", 0.0915, 0.9041, 0.5802], ["Ti", 0.6209, 0.712, 0.3786], ["O", 0.1396, 0.5805, 0.7323], ["Ti", 0.2038, 0.1586, 0.8269], ["Ti", 0.9919, 0.4364, 0.7357], ["O", 0.6886, 0.1083, 0.4051], ["Ti", 0.1975, 0.3623, 0.588], ["O", 0.341, 0.1027, 0.7297], ["Ti", 0.1456, 0.6114, 0.3213], ["O", 0.5421, 0.4054, 0.9007], ["O", 0.0256, 0.5398, 0.3851], ["Ti", 0.3974, 0.1784, 0.4421], ["Ti", 0.4253, 0.1062, 0.5606], ["O", 0.9107, 0.0483, 0.4452], ["O", 0.722, 0.3606, 0.4618], ["O", 0.814, 0.2616, 0.7576], ["O", 0.5795, 0.8316, 0.587], ["Ti", 0.1305, 0.3789, 0.8499], ["O", 0.5869, 0.2406, 0.5874], ["O", 0.9694, 0.4894, 0.4899], ["O", 0.7531, 0.1909, 0.6493], ["O", 0.4556, 0.9871, 0.59], ["O", 0.7242, 0.6266, 0.7215], ["O", 0.4882, 0.3868, 0.7104], ["O", 0.3811, 0.7384, 0.6425], ["Ti", 0.7504, 0.6858, 0.531], ["O", 0.6469, 0.9411, 0.482], ["O", 0.9423, 0.4934, 0.7982], ["Ti", 0.5443, 0.8736, 0.7661], ["O", 0.836, 0.8714, 0.6751], ["O", 0.4285, 0.2648, 0.5166], ["O", 0.0341, 0.4246, 0.8905], ["O", 0.4446, 0.942, 0.708], ["O", 0.2618, 0.4063, 0.7187], ["O", 0.2608, 0.6764, 0.3859], ["O", 0.5341, 0.1288, 0.4901], ["Ti", 0.4515, 0.4249, 0.5297], ["O", 0.1474, 0.9882, 0.8304], ["O", 0.1942, 0.5403, 0.4737], ["O", 0.6561, 0.3699, 0.8046], ["O", 0.3979, 0.6961, 0.7583], ["O", 0.7405, 0.7453, 0.4563], ["O", 0.1152, 0.2771, 0.4452], ["Ti", 0.3731, 0.9848, 0.7647], ["O", 0.6409, 0.9363, 0.6884], ["O", 0.0422, 0.3191, 0.5532], ["O", 0.0851, 0.9747, 0.6791], ["O", 0.3431, 0.7274, 0.5346], ["O", 0.747, 0.6382, 0.8463], ["Ti", 0.5005, 0.9038, 0.6397], ["O", 0.2998, 0.6836, 0.2847], ["O", 0.2761, 0.5283, 0.6059], ["O", 0.6989, 0.4765, 0.6429], ["O", 0.1829, 0.6497, 0.8487], ["O", 0.1577, 0.2267, 0.6408], ["Ti", 0.6967, 0.6984, 0.7883], ["O", 0.0537, 0.4481, 0.2922], ["Ti", 0.2331, 0.7032, 0.4665], ["O", 0.0545, 0.3405, 0.7783], ["O", 0.6506, 0.8222, 0.7919], ["O", 0.2008, 0.7921, 0.6442], ["O", 0.4157, 0.8752, 0.8106], ["O", 0.3171, 0.1578, 0.8998], ["Ti", 0.7005, 0.3219, 0.6519], ["Ti", 0.8498, 0.5932, 0.69], ["Ti", 0.4592, 0.6428, 0.6076], ["O", 0.6683, 0.6784, 0.6034], ["Ti", 0.9971, 0.5516, 0.8674], ["Ti", 0.7526, 0.8673, 0.611], ["O", 0.4903, 0.6293, 0.5277], ["O", 0.3164, 0.1188, 0.6106], ["O", 0.8599, 0.0642, 0.6076], ["Ti", 0.5789, 0.5201, 0.6693], ["Ti", 0.9543, 0.9732, 0.727], ["O", 0.4907, 0.1307, 0.8068], ["O", 0.6181, 0.5144, 0.4963], ["Ti", 0.1002, 0.1245, 0.4657], ["O", 0.7597, 0.8673, 0.3666], ["O", 0.0033, 0.3143, 0.6689], ["O", 0.8719, 0.648, 0.5228], ["O", 0.5226, 0.6983, 0.3175], ["O", 0.5341, 0.5697, 0.7929], ["O", 0.7802, 0.1749, 0.5297], ["O", 0.8978, 0.09, 0.7292], ["Ti", 0.2533, 0.7111, 0.7849], ["O", 0.4959, 0.6153, 0.6816], ["O", 0.8188, 0.3284, 0.3419], ["Ti", 0.8823, 0.4264, 0.4194], ["O", 0.9404, 0.8057, 0.3751], ["O", 0.1133, 0.1421, 0.7572], ["O", 0.1228, 0.1302, 0.5412], ["Ti", 0.6956, 0.2657, 0.5247], ["O", 0.4047, 0.8543, 0.4539], ["Ti", 0.8896, 0.2161, 0.6032], ["O", 0.4609, 0.4547, 0.6035], ["Ti", 0.8715, 0.8773, 0.4206], ["Ti", 0.4627, 0.2507, 0.7574], ["O", 0.1214, 0.7715, 0.4371], ["Ti", 0.9936, 0.6949, 0.3805], ["O", 0.7246, 0.2265, 0.8756], ["O", 0.3604, 0.2796, 0.8053], ["Ti", 0.6534, 0.4717, 0.4244], ["Ti", 0.1571, 0.0783, 0.6102], ["O", 0.0753, 0.7113, 0.3139], ["O", 0.5126, 0.3243, 0.408], ["O", 0.8377, 0.4896, 0.9001], ["O", 0.1351, 0.2363, 0.8681], ["O", 0.6235, 0.566, 0.3753], ["O", 0.2844, 0.3794, 0.5249], ["O", 0.0127, 0.7201, 0.8547], ["O", 0.8651, 0.451, 0.691], ["Ti", 0.5131, 0.0134, 0.4251], ["O", 0.6495, 0.0499, 0.7806], ["Ti", 0.6743, 0.2217, 0.8043], ["O", 0.9867, 0.7327, 0.7244], ["O", 0.2084, 0.8401, 0.7708], ["O", 0.1407, 0.725, 0.5345], ["Ti", 0.11, 0.272, 0.7158], ["H", 0.0892, 0.4245, 0.2609], ["H", 0.7773, 0.2386, 0.351], ["H", 0.8939, 0.3524, 0.3179], ["H", 0.5835, 0.9651, 0.3264], ["H", 0.4015, 0.2326, 0.9006], ["H", 0.8051, 0.2783, 0.8942], ["H", 0.4875, 0.4253, 0.8784], ["H", 0.3278, 0.0851, 0.8989]]}, "definitions": "The barrier for holes is the channel's valence edge less the insulator's, and that for electrons is the insulator's conduction edge less the channel's. By our own rule, the glass's valence edge passes over one filled level for every 20 anions, which in oxides usually puts it 0.2 to 0.7 eV under the highest, and with nitrogen can put it further. Its conduction edge passes over up to as many empty levels that are spread over fewer than ten atoms.", "run_times": ["r²SCAN and HSE06 on the channel in our DFT code, 2 runs (3 to 12 atoms): 17 to 235 s each on 16 vCPUs (AMD EPYC, Intel Xeon).", "melt, quench and vibrations of the glass with PET-MAD, 6 runs (105 atoms): 1,273 to 3,228 s each on 4 vCPUs (AMD EPYC, Intel Xeon).", "r²SCAN relaxation of the glass in our DFT code, 6 runs (105 atoms): 143 to 1,404 s each on 16 vCPUs (AMD EPYC, Intel Xeon).", "levels of the glass in our DFT code, once with HSE06 and twice with dielectric-dependent PBE0, 6 runs (105 atoms): 282 to 732 s each on 16 vCPUs (AMD EPYC).", "melt and quench of the film with PET-MAD, 16 runs (153 atoms): 1,891 to 3,538 s each on 4 vCPUs (AMD EPYC).", "relaxation of the sheet on the film with PET-MAD and D3, 16 runs (189 atoms): 398 to 730 s each on 4 vCPUs (AMD EPYC, Intel Xeon).", "r²SCAN+rVV10 relaxation of the stack in our DFT code, 16 runs (189 atoms): 118 to 312 s each on 16 vCPUs (AMD EPYC, Intel Xeon)."]}